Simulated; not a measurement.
{"title": "The resistivity that dilute Nb adds to CoSi2", "method": "Plane-wave PAW DFT in our DFT code, at 570 eV with a Fermi–Dirac smearing of 0.1 eV. In a small cell of 81 sites, r²SCAN relaxed each defect from one or more shaken starts with no symmetry, and the lowest end was searched for lower electronic and magnetic states in each functional but LAK, which is run without spin, and only where r²SCAN finds no moment. A moment that gains under 0.01 eV is dropped. That form, and up to two within 0.2 eV of it, were then relaxed with their symmetry held in a large cell of 192 sites at the crystal's own lattice, which chose between them. The resistivity is that of a lone defect in the infinite metal, to all orders in the large cell's self-consistent potential (on 4×4×4 k-points), and is averaged over its equivalent sites and orientations. One at.% is one defect for each 100 of the crystal's atoms. At the Co site, a separate search in that small cell began with the guest in holes beside the empty site, or in the place of an unlike neighbour that had moved onto it. A few of its lowest new ends were further starts, and were ranked in the large cell too. One is taken if it's lower by about 0.02 eV or more. At the Co site, a lower form of another sort, with the guest well off that site or a host atom off its own, is given separately, as a pair. Its gain is from the final runs, while the energies of the next lowest ends are the relaxations', so the two can differ. PBEsol, RPBE and LAK take the same structure, scaled to their own volume of the crystal. It's the cold, dilute limit, with no phonons, clusters or Kondo effect, and with no spin–orbit coupling unless that is named.", "our tests": "In our r²SCAN tests on about ten symmetric defects in six good metals, a denser mesh or a smearing of 0.04 eV changed the resistivity by at most 2%, and a cell of half the size by at most 4% (or 5% for one very weak scatterer). On 28 impurities' places, about twice as many fresh starts of the same kinds found nothing lower by more than about 0.01 eV, but other kinds of start often did. The functionals' spread is no bound on the error. Every guest between the sites also had a separate search, which began with it in a host atom's place. That found a lower form for about one in twelve, all in compounds, and their records give that form or tell of it. About half of all the guests between the sites also had a wider search in VASP, which led to a form lower than ours for about 4% of them, so some of the rest probably have one too. Where H, B, C, N, O, F, P, S, Cl or Ar stands for a host atom, it was also searched from farther off that site. That found a lower form or pair at about one site in five, as their records say. Other guests had that search only in a few roomy hosts. About 600 of the searched sites also had a wider search in VASP, which led to a still lower form or pair at about 4% of them, so some of the rest probably have one too.", "lab check": "This method passed its lab check on elemental metals. The main method differed from the measured residual resistivities of 67 solutes and vacancies, in 12 elemental metals, by 30% on average, where our limit for passing is 35%. The 6 vacancies were off by a factor of 1.6 on average (5 too high), and the 12 solutes in cobalt by a factor of 1.6 on average (11 too low). The worst was a magnetic solute, too low by a factor of 4.9 in r²SCAN, but within a quarter in three other functionals. The main method differed from 6 less certain values, among them Ru's only two, by a factor of 2.3 on average. We found no measurement for Rh, Ir or a compound.", "host": {"formula": "CoSi2", "structure": "fluorite", "space group": "Fm-3m (225)", "a, b and c in r²SCAN, Å": [5.316, 5.316, 5.316]}, "defects": [{"defect": "Nb between the sites", "the added resistivity in the dilute limit, in µΩ·cm per at.%, as a mean over directions": {"r²SCAN": 9.44, "PBEsol": 9.76, "RPBE": 9.54, "LAK": 9.09}, "the methods' range, as % of their mean": 7, "that resistivity from the small cell, in r²SCAN": {"relaxed": 9.49}, "the relaxed defect, in r²SCAN": {"nearest atoms' distances from it, Å (and those of their sites in the perfect crystal)": ["8 Si at 2.51 (2.30)", "6 Co at 2.64 (2.66)"], "largest move of a host atom, Å": 0.21, "swelling of the crystal at a fixed number of sites, Å³, from the stress": 17.9, "Bader charge, e": 1.0, "host atoms' median Bader charges, e": {"Co": -1.17, "Si": 0.58}}, "search": {"starts": 1}}, {"defect": "Nb off the middle of the Co site", "the added resistivity in the dilute limit, in µΩ·cm per at.%, as a mean over directions": {"r²SCAN": 19.3, "PBEsol": 18.9, "RPBE": 19.0, "LAK": 19.6}, "the methods' range, as % of their mean": 4, "that resistivity from the small cell, in r²SCAN": {"relaxed": 20.2, "with the host's atoms left on their sites": 21.0}, "the relaxed defect, in r²SCAN": {"nearest atoms' distances from it, Å (and those of their sites in the perfect crystal)": ["4 Si at 2.42 (1.93)", "4 Si at 2.77 (2.90)"], "largest move of a host atom, Å": 0.49, "distance from the site's middle, Å": 0.87, "swelling of the crystal at a fixed number of sites, Å³, from the stress": 12.8, "Bader charge, e": 0.68, "host atoms' median Bader charges, e": {"Co": -1.17, "Si": 0.58}}, "search": {"starts": 1}, "doubts": ["Some of these results are doubtful; see the notes after them."], "notes_on_the_results": {"doubts": ["In r²SCAN it's only metastable, since the same atoms are 0.28 eV lower as a pair: Nb in a hole 2.6 Å from a vacancy on the Co site."]}}, {"defect": "Nb on the Si site", "the added resistivity in the dilute limit, in µΩ·cm per at.%, as a mean over directions": {"r²SCAN": 12.4, "PBEsol": 12.7, "RPBE": 12.1, "LAK": 11.9}, "the methods' range, as % of their mean": 7, "that resistivity from the small cell, in r²SCAN": {"relaxed": 12.4, "with the host's atoms left on their sites": 11.3}, "the relaxed defect, in r²SCAN": {"nearest atoms' distances from it, Å (and those of their sites in the perfect crystal)": ["4 Co at 2.36 (2.30)", "6 Si at 2.72 (2.66)"], "largest move of a host atom, Å": 0.06, "swelling of the crystal at a fixed number of sites, Å³, from the stress": 9.1, "Bader charge, e": 1.26, "host atoms' median Bader charges, e": {"Co": -1.16, "Si": 0.58}}, "search": {"starts": 1}}], "lower pairs": [{"defect": "Nb in a hole 2.6 Å from a vacancy on the Co site", "the added resistivity in the dilute limit, in µΩ·cm per at.%, as a mean over directions": {"r²SCAN": 20.1, "PBEsol": 20.0, "RPBE": 20.2, "LAK": 20.7}, "the methods' range, as % of their mean": 3, "its energy less that of Nb off the middle of the Co site, which has the same atoms, eV": {"r²SCAN": -0.28, "PBEsol": -0.35, "RPBE": -0.28}, "that resistivity from the small cell, in r²SCAN": {"relaxed": 20.0, "with the host's atoms left on their sites": 21.5}, "the relaxed defect, in r²SCAN": {"nearest atoms' distances from it, Å (and those of their sites in the perfect crystal)": ["4 Si at 2.48 (2.29)", "4 Si at 2.51 (2.32)", "1 Co at 2.65 (2.68)", "4 Co at 2.66 (2.66)"], "largest move of a host atom, Å": 0.2, "distance from the site's middle, Å": 2.63, "swelling of the crystal at a fixed number of sites, Å³, from the stress": 15.6, "Bader charge, e": 0.88, "host atoms' median Bader charges, e": {"Co": -1.17, "Si": 0.58}}, "search": {"starts": 3, "of which ended in this form": 1, "next lowest ends, in r²SCAN": [{"eV higher, in the large cell": 0.1, "nearest atoms": {"Co": 3, "Si": 7}, "shortest distance, Å": 2.34}, {"eV higher, in the large cell": 0.27, "nearest atoms": {"Si": 8}, "shortest distance, Å": 2.42}]}, "doubts": ["Some of these results are doubtful; see the notes after them."], "notes_on_the_results": {"doubts": ["In r²SCAN the pair is hardly bound, if at all, as its energy is +0.08 eV against two separate defects, Nb between the sites and a vacancy on the Co site."]}}], "where it sits": {"about": "Each place's energy over the lowest one's, in eV, with any host atom that it replaces returned to the crystal. Vibrations are left out, and this doesn't say how much dissolves. The energies depend on the host's chemical potentials, and are given at the two outer bounds, where one of its own point defects costs nothing. A compound that forms a second phase first can stop an eV or more short of either. A functional is left out if those defects lack it, or if in it they would form by themselves. A place that is lowest at both bounds is lowest at any composition, and otherwise these don't settle it.", "at the bound that is rich in Co": {"between the sites": {"r²SCAN": 0.0, "PBEsol": 0.0, "RPBE": 0.0}, "off the middle of the Co site": {"r²SCAN": 1.81, "PBEsol": 1.76, "RPBE": 1.74}, "on the Si site": {"r²SCAN": 0.04, "PBEsol": 0.19, "RPBE": 0.02}, "in a hole 2.6 Å from a vacancy on the Co site": {"r²SCAN": 1.53, "PBEsol": 1.41, "RPBE": 1.45}}, "at the bound that is rich in Si": {"between the sites": {"r²SCAN": 0.0, "PBEsol": 0.0, "RPBE": 0.0}, "off the middle of the Co site": {"r²SCAN": 0.87, "PBEsol": 0.91, "RPBE": 0.83}, "on the Si site": {"r²SCAN": 0.51, "PBEsol": 0.61, "RPBE": 0.48}, "in a hole 2.6 Å from a vacancy on the Co site": {"r²SCAN": 0.59, "PBEsol": 0.55, "RPBE": 0.55}}, "halfway between those": {"between the sites": {"r²SCAN": 0.0, "PBEsol": 0.0, "RPBE": 0.0}, "off the middle of the Co site": {"r²SCAN": 1.34, "PBEsol": 1.33, "RPBE": 1.28}, "on the Si site": {"r²SCAN": 0.28, "PBEsol": 0.4, "RPBE": 0.25}, "in a hole 2.6 Å from a vacancy on the Co site": {"r²SCAN": 1.06, "PBEsol": 0.98, "RPBE": 1.0}}}, "series": ["The resistivity of Nb between the sites in conductors for wiring", "The resistivity of foreign atoms between the sites of CoSi2", "The resistivity of Nb in place of an atom in conductors for wiring", "The resistivity of foreign atoms on the Co site of CoSi2", "The resistivity of foreign atoms on the Si site of CoSi2", "The resistivity of Nb paired with a vacancy or a displaced atom in conductors for wiring"], "structures, in r²SCAN": {"crystal": {"primitive vectors, Å": [[0.0, 2.658, 2.658], [2.658, 0.0, 2.658], [2.658, 2.658, 0.0]], "atoms, Å": ["Co 0 0 0", "Si 1.329 1.329 1.329", "Si 3.987 3.987 3.987"], "supercell, in primitive vectors": [[4, 0, 0], [0, 4, 0], [0, 0, 4]]}, "Nb between the sites": {"place in the crystal, Å": [2.658, 2.658, 2.658], "nearest atoms, from there": ["Nb 0 0 0", "Si -1.449 -1.449 -1.449", "Si 1.449 1.449 1.449", "Si 1.449 1.449 -1.449", "Si -1.449 -1.449 1.449", "Si 1.449 -1.449 1.449", "Si -1.449 1.449 -1.449", "Si -1.449 1.449 1.449", "Si 1.449 -1.449 -1.449", "Co 0 0 -2.639", "Co 0 -2.639 0", "Co 2.639 0 0", "Co -2.639 0 0", "Co 0 2.639 0", "Co 0 0 2.639"]}, "Nb off the middle of the Co site": {"place in the crystal, Å": [0.0, 0.0, 0.0], "nearest atoms, from there": ["Nb 0 0.874 0", "Si -1.319 -1.174 1.319", "Si 1.319 -1.174 -1.319", "Si 1.319 -1.174 1.319", "Si -1.319 -1.174 -1.319", "Si 1.668 1.434 1.668", "Si -1.668 1.434 -1.668", "Si -1.668 1.434 1.668", "Si 1.668 1.434 -1.668", "Co -2.621 -2.562 0", "Co 0 -2.562 2.621", "Co 0 -2.562 -2.621", "Co 2.621 -2.562 0", "Co 2.621 2.581 0", "Co 0 2.581 -2.621", "Co 0 2.581 2.621", "Co -2.621 2.581 0", "Co 2.778 -0.031 2.778", "Co -2.778 -0.031 -2.778", "Co -2.778 -0.031 2.778", "Co 2.778 -0.031 -2.778", "Si 1.321 -3.934 -1.321", "Si -1.321 -3.934 1.321", "Si -1.321 -3.934 -1.321", "Si 1.321 -3.934 1.321"]}, "Nb on the Si site": {"place in the crystal, Å": [1.329, 1.329, 1.329], "nearest atoms, from there": ["Nb 0 0 0", "Co -1.362 -1.362 -1.362", "Co 1.362 1.362 -1.362", "Co 1.362 -1.362 1.362", "Co -1.362 1.362 1.362", "Si 0 0 2.716", "Si 0 2.716 0", "Si -2.716 0 0", "Si 2.716 0 0", "Si 0 -2.716 0", "Si 0 0 -2.716", "Si 2.668 2.668 0.001", "Si -2.668 -2.668 0.001", "Si 2.668 0.001 2.668", "Si -0.001 -2.668 2.668", "Si -2.668 0.001 -2.668", "Si -0.001 2.668 -2.668", "Si 0.001 2.668 2.668", "Si -2.668 -0.001 2.668", "Si -2.668 2.668 -0.001", "Si 0.001 -2.668 -2.668", "Si 2.668 -0.001 -2.668", "Si 2.668 -2.668 -0.001"]}, "Nb in a hole 2.6 Å from a vacancy on the Co site": {"place of the site that lost its atom, Å": [0.0, 0.0, 0.0], "nearest atoms, from there": ["Si 1.335 1.324 1.324", "Si 1.335 -1.324 -1.324", "Si 1.335 -1.324 1.324", "Si 1.335 1.324 -1.324", "Si -1.25 -1.459 1.459", "Si -1.25 1.459 -1.459", "Si -1.25 1.459 1.459", "Si -1.25 -1.459 -1.459", "Nb -2.631 0 0", "Co 2.627 2.631 0", "Co 2.627 0 2.631", "Co 2.627 0 -2.631", "Co 2.627 -2.631 0", "Co -2.646 -2.655 0", "Co -2.646 0 -2.655", "Co -2.646 0 2.655", "Co -2.646 2.655 0", "Co 0.034 -2.668 2.668", "Co 0.034 2.668 -2.668", "Co 0.034 2.668 2.668", "Co 0.034 -2.668 -2.668", "Si 3.998 -1.332 -1.332", "Si 3.998 1.332 1.332", "Si 3.998 1.332 -1.332", "Si 3.998 -1.332 1.332", "Si -4.092 1.444 -1.444", "Si -4.092 -1.444 1.444", "Si -4.092 -1.444 -1.444", "Si -4.092 1.444 1.444", "Co -5.277 0 0"]}}, "run_times": ["r²SCAN relaxation of the perfect crystal in our DFT code (3 atoms): 4 s on 8 vCPUs (AMD EPYC).", "r²SCAN relaxations from several starts, without symmetry, in our DFT code, 5 runs (81 to 82 atoms): 386 to 978 s each on 16 vCPUs (AMD EPYC, AMD EPYC 9755, Intel Xeon).", "r²SCAN search for lower electronic states in our DFT code, 4 runs (81 to 82 atoms): 178 to 439 s each on 16 vCPUs (AMD EPYC, Intel Xeon, Intel Xeon 6975P-C).", "PBEsol stresses of the perfect crystal, for its volume, in our DFT code (3 atoms): 7 s on 8 vCPUs (AMD EPYC).", "PBEsol search for lower electronic states in our DFT code, 4 runs (81 to 82 atoms): 123 to 234 s each on 16 vCPUs (AMD EPYC, Intel Xeon 6975P-C).", "RPBE stresses of the perfect crystal, for its volume, in our DFT code (3 atoms): 8 s on 8 vCPUs (AMD EPYC).", "RPBE search for lower electronic states in our DFT code, 4 runs (81 to 82 atoms): 142 to 252 s each on 16 vCPUs (AMD EPYC, Intel Xeon, Intel Xeon 6975P-C).", "r²SCAN relaxation in our DFT code, 5 runs (192 to 193 atoms): 62 to 338 s each on 16 vCPUs (AMD EPYC, Intel Xeon).", "r²SCAN residual resistivity in our DFT code, 11 runs (81 to 193 atoms): 35 to 870 s each on 16 vCPUs (AMD EPYC, AMD EPYC 9R45, Intel Xeon, Intel Xeon 6975P-C).", "PBEsol residual resistivity in our DFT code, 4 runs (192 to 193 atoms): 212 to 437 s each on 16 vCPUs (AMD EPYC, Intel Xeon, Intel Xeon Platinum 8488C).", "RPBE residual resistivity in our DFT code, 4 runs (192 to 193 atoms): 152 to 582 s each on 16 vCPUs (AMD EPYC, AMD EPYC 9755, Intel Xeon Platinum 8488C).", "LAK stresses of the perfect crystal, for its volume, in our DFT code (3 atoms): 12 s on 8 vCPUs (AMD EPYC).", "LAK residual resistivity in our DFT code, 4 runs (192 to 193 atoms): 302 to 600 s each on 16 vCPUs (AMD EPYC, AMD EPYC 9755, Intel Xeon, Intel Xeon 6975P-C).", "r²SCAN single point on the perfect supercell in our DFT code, 2 runs (81 to 192 atoms): 10 to 18 s each on 16 vCPUs (AMD EPYC).", "PBEsol single point on the perfect supercell in our DFT code (192 atoms): 19 s on 16 vCPUs (AMD EPYC).", "RPBE single point on the perfect supercell in our DFT code (192 atoms): 17 s on 16 vCPUs (AMD EPYC).", "r²SCAN stresses of the perfect crystal, for its volume, in our DFT code (3 atoms): 13 s on 8 vCPUs (AMD EPYC)."]}